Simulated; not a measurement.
{"formula": "HfZrTiNi4As4", "space_group": "Pm", "property": "plasma frequency and Fermi velocity", "method": {"name": "r²SCAN", "program": "The DFT code and BoltzTraP2 26.3.1", "known_error": "In our tests on 28 metals, its plasma frequencies missed the measured ones by 13% in the median and were mostly too high, most of all in the magnets Fe and FeSn, at 1.7 and 2.6 times the measured."}, "notes": ["BoltzTraP2 interpolated the bands from 893 irreducible k-points. The sums over the Fermi surface are at 300 K, without spin–orbit coupling. The plasma frequency is Drude's, unscreened. All electrons are taken to have one mean free path λ, which isn't calculated. Correlations that make electrons heavier are left out."], "caution": "Some of these results are doubtful; see the notes after them.", "structure": {"cell": {"a": 6.328, "b": 3.777, "c": 7.139, "beta": 90.34}, "sites": [["Hf", "1a", 0, 0, 0], ["Zr", "1b", 0.462, 0.5, 0.5096], ["Ti", "1a", 0.5118, 0, 0.1334], ["Ni", "1a", 0.1264, 0, 0.3735], ["Ni", "1a", 0.6, 0, 0.7649], ["Ni", "1b", 0.3415, 0.5, 0.8809], ["Ni", "1b", 0.8374, 0.5, 0.2603], ["As", "1a", 0.216, 0, 0.6943], ["As", "1a", 0.7574, 0, 0.4444], ["As", "1b", 0.2244, 0.5, 0.1939], ["As", "1b", 0.7154, 0.5, 0.9315]], "relaxed_in": "r²SCAN", "starting_structure": "a calculated one from the Open Quantum Materials Database"}, "values": {"plasma_frequency_eV": 1.1, "rms_fermi_velocity_1e5_m_per_s": 1.89, "resistivity_times_mean_free_path_1e-16_ohm_m2": 87.0, "lowest_plasma_frequency_eV": 0.91, "highest_plasma_frequency_eV": 1.2, "resistivity_times_mean_free_path_along_best_axis_1e-16_ohm_m2": 74.4, "resistivity_times_mean_free_path_along_worst_axis_1e-16_ohm_m2": 122}, "ground_state": {"method": "r²SCAN", "program": "dft", "energy_above_hull_meV_per_atom": 27, "magnetic_order": "none"}, "notes_on_the_results": {"notes": ["The plasma frequency is 1.20 eV at 7° from [10−1], 1.17 along b and 0.91 at 14° from [101], with a root mean square of 1.10. On their own k-mesh, these sums have 0.20 states per eV and atom at the Fermi level.", "The resistivity times λ is 74.4 × 10⁻¹⁶ Ω m² at 6° from [10−1], 77.6 along b and 122 at 13° from [101], with a harmonic mean of 87.0.", "In this method it has few carriers, whose number rests on a slight overlap of the bands, so these figures are only rough."]}, "run_times": {"this_property": ["r²SCAN single point with band energies, 5 runs (11 atoms, 270 k-points): from 19 s (bands at 130 k-points) to 56 s (bands at 893 k-points) on 16 vCPUs (AMD EPYC), summing to 2.5 min.", "BoltzTraP2, band interpolation and Boltzmann transport, 3 runs (11 atoms, 4 bands): from 2 s (130 irreducible k-points) to 5 s (893 irreducible k-points) on 4 vCPUs (AMD EPYC), summing to 9 s.", "Together these used 41 vCPU-minutes."]}}